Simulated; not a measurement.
{"step": "Mo(HN(CH3)2)(N(CH3)2)3N* → Mo(N(CH3)2)3N* + HN(CH3)2*", "face": "β-Mo₂N(001)", "about": "Part of a network of reactions for the thermal atomic layer deposition of Mo2N on itself. The slab was cut from the crystal at rev-vdW-DF2's lattice (a = 4.244, c = 7.987 Å), and is 10.3 Å thick, with its lowest 67% of atoms held and Mo and N outermost. In rev-vdW-DF2 it had the lowest surface energy of 12 endings with the film's own formula, of 8 low-index faces that aren't polar, each in its smallest cell. In rev-vdW-DF2's tests of this slab with Cl, CO and an adatom, a finer k-mesh than the energies' moved an energy of adsorption by up to 0.03 eV (1.3%), a wider cell (where the site was the same) by 0.01 eV (0.4%), and more held layers by 0.01 eV (0.6%), where the percentages are of those energies' mean size. In rev-vdW-DF2 3.5% of the bulk crystal's phonon modes are imaginary, down to 125i cm⁻¹, so it may distort, though this slab didn't. By that functional's static energies this ending would take up more N wherever the film is stable, so a lone fragment here binds to a face that would probably be partly covered. Vibrations are taken on a rigid slab, so by the reduced mass the stretch of a bond to one of its N, other than H's, can be a quarter or more too low. The film is taken to be this form of the crystal, though it may grow in another, or be amorphous.", "method": "Plane-wave PAW DFT in our DFT code. rev-vdW-DF2 made the structures and vibrations, from starts that learned potentials proposed, and r²SCAN+rVV10, optB88-vdW and RPBE are single points on those structures. optB88-vdW is close kin to rev-vdW-DF2, so their agreement shows little, and RPBE has no dispersion, so it binds large fragments too weakly. A star marks what is adsorbed. Each fragment is alone in its cell on a clean face, where a film that grows is crowded and rough. Energies are electronic, with no zero-point energy unless they say so. The slab is Mo108N54, with its lowest 108 atoms held, in a cell of 1.62 nm² by 30 Å, with a dipole correction. Its k-mesh is 2×2 shifted for structures and 2×2 shifted for energies, which are extrapolated from a Gaussian smearing of 0.2 eV. Each energy had a search for lower electronic states. rev-vdW-DF2's also tested for a magnet, and the other methods have spin only where it found one. Wavenumbers are with the slab held still, so by the reduced mass the stretch of a bond to one of its atoms is too low, by up to about half where that atom is much the lighter. Reactants and products are each at their lowest found, and apart, from runs that aren't among those timed here. Atoms count as bonded within 1.22 times the sum of their covalent radii plus 0.1 Å, and hollows of different stacking aren't told apart.", "search": "The learned potential PET-MAD began 18 scans and 40 guesses with the bonds half made, and refined the lowest, which it also tried at 24 other places. Another learned potential climbed from 32 copies of the lowest tops. DFT tried 2 of the lowest paths, and a lower one may exist. Moves between sites and conformers are taken to be faster than the step. One calculator jumped between all these structures, which is the likely cause of any warning on its trajectory's energy.", "known_errors": ["Against 15 barriers of small molecules on Ru, Rh, Ir and NiAl, derived from measurements (three are those of functionals that match molecular beams, one of them RPBE), the mean absolute error was 0.41 eV (46% of the mean size) in rev-vdW-DF2, 0.50 (55%) in r²SCAN+rVV10, 0.35 (39%) in optB88-vdW and 0.16 (18%) in RPBE. On average rev-vdW-DF2 put the 7 from the gas 0.56 eV (77%) too low, the 5 splittings on the surface 0.29 eV (31%) too low and the 3 recombinations 0.28 eV (22%) too high. In rev-vdW-DF2, 29 differences between them of over 0.2 eV (0.87 on average) were 58% off, and 86% had the right sign. So rev-vdW-DF2 missed our pass mark (0.2 eV and 25%, with differences under 50% off and 85% right in sign). RPBE met it. Trends between faces are barely tested. No measured case had a halogen, a precursor or a large ligand, or was on Mo or a silicide.", "In all 26 whole reactions that were checked against tabulated enthalpies (of metal halides, carbonyls and RuO₄), all four methods put the way from the gaseous precursor to the film too far uphill, by a mean 1.6 to 1.9 eV a molecule (47% to 57% of the mean size). Their spread doesn't show this error, and how it's shared among the steps is unknown.", "A random 162 steps were searched again on PET-MAD alone, about three times as hard and from another seed. In rev-vdW-DF2 its top was over 0.1 eV lower (about 14% of a typical barrier) in 24, and that much higher in 11. Only 10 of the lower ones were converged saddles that lead to the products, and those were at most 0.5 eV lower.", "As a test of the program alone, VASP made r²SCAN+rVV10 single points on the same structures for 1099 steps of smaller fragments without spin. Its barriers differed from our DFT code's by a mean 0.004 eV (0.6% of their mean size), and by at most 0.03."], "outcome": "On the lowest proposed path DFT couldn't converge this step's saddle, so the barrier is only an estimate, which may be too high or too low. The top is no stationary point: DFT relaxed it with its reacting coordinates held where PET-MAD's path was highest, and with springs on any other bond within the adsorbate that was about to part. ", "reaction_energy_eV": {"rev-vdW-DF2": -1.65, "r²SCAN+rVV10": -1.4, "optB88-vdW": -1.62, "RPBE": -2.33, "range": "0.93 eV, 53% of their mean size (0.25 eV without RPBE)", "signs": "agree"}, "in_rev-vdW-DF2": {"apart": {"Mo(HN(CH3)2)(N(CH3)2)3N*": "Mo to 4 Mo and 1 N; N to 1 Mo (×4)", "Mo(N(CH3)2)3N*": "Mo to 4 Mo; N to 1 Mo (×3)", "HN(CH3)2*": "N to 1 Mo"}, "at_the_top": {"bonds_to_the_slab_Å": {"Mo1–N(s)": [2.04], "Mo1–Mo(s)": [2.57, 2.59, 2.98, 3.23], "N16–Mo(s)": [2.18], "N25–Mo(s)": [2.2], "N34–Mo(s)": [2.19], "N39–Mo(s)": [1.78]}, "own_bonds_Å": {"C2–N6": 1.46, "N6–C8": 1.46, "Mo1–N16": 2.17, "C12–N16": 1.48, "N16–C17": 1.47, "Mo1–N25": 2.23, "C21–N25": 1.47, "N25–C26": 1.48, "Mo1–N34": 2.51, "C30–N34": 1.48, "N34–C35": 1.47, "Mo1–N39": 2.07}, "bader_charge_e": -1.24, "bader_charges_e": {"Mo1": 1.37, "C2": 0.34, "N6": -0.96, "C8": 0.34, "C12": 0.28, "N16": -1.05, "C17": 0.32, "C21": 0.28, "N25": -1.07, "C26": 0.3, "C30": 0.28, "N34": -1.05, "C35": 0.26, "N39": -1.07}, "work_function_eV": {"clean": 4.16, "with_it": 3.6}, "d_band_centre_of_the_bonded_atoms_when_clean_eV": -0.31, "largest_move_of_a_slab_atom_Å": 0.33, "structure_Å": "Mo1 0.00 0.00 1.67; C2 0.03 0.30 5.18; H3 -0.16 0.80 6.14; H4 1.11 0.17 5.07; H5 -0.33 1.00 4.38; N6 -0.64 -0.99 5.18; H7 -0.44 -1.48 4.30; C8 -2.09 -0.86 5.32; H9 -2.32 -0.43 6.30; H10 -2.55 -1.86 5.28; H11 -2.56 -0.23 4.54; C12 -1.67 2.52 2.53; H13 -1.91 3.55 2.16; H14 -2.45 1.82 2.25; H15 -1.64 2.62 3.64; N16 -0.35 2.11 2.01; C17 0.61 3.07 2.58; H18 0.82 2.84 3.65; H19 1.56 3.06 2.04; H20 0.20 4.09 2.53; C21 3.13 1.19 2.28; H22 4.17 0.83 2.15; H23 2.91 2.00 1.54; H24 3.07 1.66 3.27; N25 2.18 0.08 2.11; C26 2.68 -0.94 3.06; H27 3.54 -1.50 2.64; H28 1.90 -1.64 3.34; H29 3.03 -0.45 3.99; C30 -1.32 -3.06 2.49; H31 -2.19 -2.41 2.35; H32 -1.15 -3.20 3.57; H33 -1.54 -4.08 2.10; N34 -0.13 -2.51 1.82; C35 0.98 -3.39 2.23; H36 0.76 -4.45 1.95; H37 1.11 -3.42 3.33; H38 1.93 -3.06 1.77; N39 -2.04 -0.33 1.79; Mo(s) -0.29 1.82 -0.16; Mo(s) -0.28 -2.49 -0.36; N(s) -0.30 -0.41 -0.31; Mo(s) -2.50 -0.33 0.07; Mo(s) 1.89 -0.30 -0.04"}}, "notes": ["Whatever has over nine atoms other than H is in a wider cell than the rest. Each energy is taken against its own cell's clean slab."], "run_times": ["a search for a fragment's poses with the learned potential PET-MAD (201 atoms): 2,539 s on 16 vCPUs (AMD EPYC).", "a search for a step's saddles with the learned potential PET-MAD (201 atoms): 3,111 s on 16 vCPUs (Intel Xeon).", "rev-vdW-DF2 search for a saddle and its ends in our DFT code, with the learned potential PET-MAD choosing the steps (201 atoms): 17,889 s on 16 vCPUs (AMD EPYC).", "rev-vdW-DF2 relaxation of a slab in our DFT code (162 atoms): 446 s on 16 vCPUs (Intel Xeon).", "rev-vdW-DF2 single point on a slab in our DFT code, with a search for lower electronic states, 3 runs (162 to 201 atoms): 199 to 1,291 s each on 16 vCPUs (AMD EPYC, Intel Xeon).", "r²SCAN+rVV10 single point on a slab in our DFT code, with a search for lower electronic states, 2 runs (162 to 201 atoms): 519 to 1,250 s each on 16 vCPUs (Intel Xeon).", "optB88-vdW single point on a slab in our DFT code, with a search for lower electronic states, 2 runs (162 to 201 atoms): 121 to 129 s each on 16 vCPUs (AMD EPYC).", "RPBE single point on a slab in our DFT code, with a search for lower electronic states, 2 runs (162 to 201 atoms): 101 to 212 s each on 16 vCPUs (Intel Xeon).", "searches for saddles and their ends with a learned potential, and not DFT (201 atoms): 42 s on one shared H100.", "rev-vdW-DF2 force constants of an adsorbate by finite differences in our DFT code, 7 runs (201 atoms): 1,507 to 9,889 s each on 16 vCPUs (AMD EPYC, Intel Xeon)."]}